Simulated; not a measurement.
{"formula": "PbMo(BO3)2", "space_group": "R-3", "property": "a calculation that gave no result", "of": {"calculation": "magnetocrystalline anisotropy", "settings": {"functional": "r2SCAN", "self-consistent": false}}, "method": {"name": "magnetocrystalline anisotropy, for the crystal as relaxed in r²SCAN+U (U = 2.7 eV on Mo)", "program": "dft"}, "notes": ["The remaining notes are on the crystal's structure and ground state.", "The gap in r²SCAN+U may be too narrow, but a U on Mo or W can also open a gap in a crystal that is really a metal.", "r²SCAN+U can choose the wrong magnetic order, or give one to a crystal that really has none."], "caution": "The crystal's structure or ground state is in some doubt; see the notes after the results.", "structure": {"cell": {"a": 4.961, "c": 16.824}, "sites": [["Pb", "3a", 0, 0, 0], ["Mo", "3b", 0, 0, 0.5], ["B", "6c", 0, 0, 0.2359], ["O", "18f", 0.0338, 0.419, 0.9046]], "relaxed_in": "r²SCAN+U (U = 2.7 eV on Mo)", "starting_structure": "a calculated one from the Alexandria database"}, "ground_state": {"method": "r²SCAN+U", "program": "dft", "energy_above_hull_meV_per_atom": 42, "magnetic_order": "ferromagnetic", "kind_of_order_is_decided_in_this_method": false}, "notes_on_the_results": {"notes": ["The anisotropy is not settled, since r²SCAN loses the gap that the crystal has in its ground state; and since the spins' response to spin–orbit coupling could not be solved in second variation. The finest k-mesh has 320 points, with a smearing of 0.1 eV.", "The remaining notes are on the crystal's structure and ground state.", "The magnetic order is undecided, since the lowest states are too close to rank with confidence.", "The gap depends on the order: in r²SCAN+U and on the same k-points, another state, with opposed spins and no net moment, has a gap that is 0.20 eV wider."]}, "run_times": {"this_calculation": ["r²SCAN single point with force-theorem magnetic anisotropy, stopped by an error (10 atoms, 81 k-points, spin-polarised): 9 s on 16 vCPUs (Intel Xeon).", "r²SCAN single point, 2 runs (10 atoms, spin-polarised): 13 s (81 k-points) and 38 s (320 k-points) on 4 vCPUs (Intel Xeon).", "pymatgen, Ewald sums of magnetic dipoles: 1 s on 4 vCPUs (Intel Xeon).", "Together these used 5.9 vCPU-minutes."]}}